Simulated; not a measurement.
{"formula": "La2Pt4Sn3Sb", "space_group": "P-4m2", "property": "Mössbauer parameters", "of": {"nucleus": "121Sb"}, "method": {"name": "r²SCAN", "program": "dft", "known_error": "In our tests its isomer shifts missed 16 measured ones by 0.5 mm/s on average, and its quadrupole couplings missed 83 measured ones of various elements, three of them Sb's, by 10% in the median."}, "notes": ["The parameters are for atoms at rest. Velocities are for the γ ray of 37.13 keV. The coupling is eQVzz, for the ground level's tabulated quadrupole moment Q of −543 mb (Stone, IAEA, INDC(NDS)-0833, 2021).", "The isomer shift is against InSb, from the density at the nucleus by a straight line that is fitted to the measured shifts of 16 sites. In our tests that line put InSb itself at +0.47 mm/s, and not at zero. How well it ranks similar crystals hasn't been tested.", "Spin–orbit coupling is left out, which can move the gradients at and beside Pt, Sn and Sb. In our tests it moved some heavy elements' by next to nothing, and Bi's in Bi₂Se₃ by over half."], "values": {"sites": {"Sb": {"isomer_shift_mm_per_s": 0.85, "quadrupole_coupling_mm_per_s": 5.17, "Vzz_1e21_V_per_m2": -11.8, "asymmetry": 0, "Vzz_axis": "along c"}}}, "structure": {"cell": {"a": 4.686, "c": 10.424}, "sites": [["La", "2g", 0, 0.5, 0.2405], ["Pt", "1a", 0, 0, 0], ["Pt", "1b", 0.5, 0.5, 0], ["Pt", "2g", 0, 0.5, 0.6236], ["Sn", "1c", 0.5, 0.5, 0.5], ["Sn", "2g", 0, 0.5, 0.8749], ["Sb", "1d", 0, 0, 0.5]], "relaxed_in": "r²SCAN", "starting_structure": "a calculated one from the Alexandria database"}, "ground_state": {"method": "r²SCAN", "program": "dft", "energy_above_hull_meV_per_atom": 57, "magnetic_order": "none"}, "notes_on_the_results": {"notes": ["By Löwdin's projections, Sb's valence shell holds 1.59 s and 3.36 p electrons, of which the p orbital along the axis of Vzz holds 1.23 electrons, and the two across it 1.07 each on average. These counts move charge from anions to cations, so they compare only between sites with like neighbours, and to about 0.03 electron. In our tests an imbalance of under 0.2 electron followed the gradient poorly. In a few test crystals an s electron was worth about −19 mm/s of shift, and a p electron +1."]}, "run_times": {"this_property": ["r²SCAN single point with electric field gradients (10 atoms, 1,690 k-points): 33 s on 16 vCPUs (AMD EPYC).", "r²SCAN single point with electric field gradients (10 atoms, 784 k-points): 70 s on 4 vCPUs (Intel Xeon).", "r²SCAN single point (10 atoms, 384 k-points): 58 s on 4 vCPUs (Intel Xeon).", "Together these used 17 vCPU-minutes."]}}